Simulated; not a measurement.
{"formula": "C18H30Ni2O24Zn", "space_group": "C2", "property": "relaxed structure and formation energy", "method": {"name": "r²SCAN+U+rVV10 (U = 2.4 eV on Ni)", "program": "dft", "known_error": "On molecular and organic crystals with hydrogen in our tests, none with a Hubbard U, it put 14 formation energies 0.1 eV per atom below their measured enthalpies, and made volumes 5% too small, on average. Its competing phases and elements may have used any of our builds. Put on one zero, their energies agreed within 0.13 meV per atom in nine of ten, but about one magnetic run in fifty ended in another state."}, "notes": ["DFT took every step of the relaxation. No distortion of lower symmetry was looked for, except any that an order of spins or orbitals brings, so the crystal may be unstable against one.", "The hull is built from a list of measured and predicted phases of these elements, in the same method. Most of those were relaxed by a learned potential and then loosely by DFT, which in a few left the potential's cell as it was.", "The energies of the metals with a U, and of O₂, F₂ and Cl₂, each have a shift that is fitted to measured formation enthalpies.", "The formation energy leaves out zero-point energy, which matters with so much hydrogen.", "An organic compound can lie far above the hull and still keep, since its bonds change only over high barriers.", "The groups are judged by their atoms' distances, and leave out bonds to metals.", "A label such as H1 counts that element's sites, in the structure's order.", "Our list of phases has no other structure of this formula, so none was compared.", "In our tests on oxides of divalent Mn or Ni, the gap in r²SCAN with a U was mostly too narrow, by up to 1.8 eV.", "r²SCAN+U+rVV10 can choose the wrong magnetic order, or give one to a crystal that really has none."], "caution": "Some of these results are doubtful; see the notes after them.", "structure": {"cell": {"a": 16.871, "b": 12.98, "c": 6.383, "beta": 111}, "sites": [["Zn", "2a", 0, 0.0029, 0], ["Ni", "4c", 0.2418, 0.2128, 0.7662], ["H", "2a", 0, 0.605, 0], ["H", "2b", 0, 0.3379, 0.5], ["H", "4c", 0.0623, 0.9304, 0.6845], ["H", "4c", 0.0775, 0.8754, 0.339], ["H", "4c", 0.0923, 0.0447, 0.7013], ["H", "4c", 0.1183, 0.8678, 0.1484], ["H", "4c", 0.1323, 0.319, 0.2002], ["H", "4c", 0.1332, 0.6226, 0.6983], ["H", "4c", 0.1271, 0.1274, 0.4101], ["H", "4c", 0.1463, 0.7956, 0.863], ["H", "4c", 0.1698, 0.155, 0.0617], ["H", "4c", 0.1981, 0.05, 0.5644], ["H", "4c", 0.2134, 0.8772, 0.0313], ["H", "4c", 0.1845, 0.7641, 0.5301], ["H", "4c", 0.2446, 0.0784, 0.0785], ["H", "4c", 0.2475, 0.3505, 0.4502], ["C", "2a", 0, 0.1953, 0], ["C", "2a", 0, 0.3083, 0], ["C", "2a", 0, 0.5216, 0], ["C", "2b", 0, 0.4211, 0.5], ["C", "2b", 0, 0.635, 0.5], ["C", "2b", 0, 0.7496, 0.5], ["C", "4c", 0.0747, 0.3615, 0.1133], ["C", "4c", 0.0747, 0.4739, 0.6132], ["C", "4c", 0.075, 0.581, 0.6112], ["C", "4c", 0.0752, 0.4684, 0.1119], ["C", "4c", 0.1523, 0.4122, 0.7355], ["C", "4c", 0.1568, 0.5249, 0.2264], ["O", "4c", 0.063, 0.9948, 0.7639], ["O", "4c", 0.067, 0.1452, 0.1089], ["O", "4c", 0.0705, 0.7975, 0.5681], ["O", "4c", 0.0871, 0.913, 0.218], ["O", "4c", 0.1468, 0.3162, 0.703], ["O", "4c", 0.1573, 0.6194, 0.1804], ["O", "4c", 0.1567, 0.1058, 0.565], ["O", "4c", 0.1745, 0.8156, 0.0192], ["O", "4c", 0.2177, 0.458, 0.866], ["O", "4c", 0.2197, 0.476, 0.3591], ["O", "4c", 0.2244, 0.1499, 0.0429], ["O", "4c", 0.2372, 0.7781, 0.5072]], "relaxed_in": "r²SCAN+U+rVV10 (U = 2.4 eV on Ni)", "before_relaxation": {"source": "a measured one from the Crystallography Open Database", "space_group": "C2", "cell": {"a": 17.354, "b": 12.918, "c": 6.476, "beta": 111.69}, "sites": [["Zn", "2a", 0, 0, 0], ["Ni", "4c", 0.2416, 0.2127, 0.7714], ["H", "2a", 0, 0.5963, 0], ["H", "2b", 0, 0.3473, 0.5], ["H", "4c", 0.0549, 0.94, 0.6894], ["H", "4c", 0.0737, 0.872, 0.3102], ["H", "4c", 0.0794, 0.0406, 0.7078], ["H", "4c", 0.1149, 0.8662, 0.1652], ["H", "4c", 0.1232, 0.3251, 0.1838], ["H", "4c", 0.1233, 0.6174, 0.6825], ["H", "4c", 0.1365, 0.1223, 0.4374], ["H", "4c", 0.1553, 0.7993, 0.8791], ["H", "4c", 0.1742, 0.1582, 0.0522], ["H", "4c", 0.1941, 0.0553, 0.589], ["H", "4c", 0.2118, 0.8656, 0.0361], ["H", "4c", 0.2157, 0.7436, 0.5778], ["H", "4c", 0.2423, 0.0926, 0.1005], ["H", "4c", 0.2481, 0.3393, 0.4601], ["C", "2a", 0, 0.194, 0], ["C", "2a", 0, 0.3081, 0], ["C", "2a", 0, 0.5227, 0], ["C", "2b", 0, 0.4208, 0.5], ["C", "2b", 0, 0.6355, 0.5], ["C", "2b", 0, 0.7514, 0.5], ["C", "4c", 0.0733, 0.3619, 0.1084], ["C", "4c", 0.073, 0.4732, 0.6093], ["C", "4c", 0.0731, 0.5809, 0.6086], ["C", "4c", 0.0737, 0.4693, 0.1069], ["C", "4c", 0.1512, 0.4122, 0.7301], ["C", "4c", 0.1557, 0.5253, 0.2156], ["O", "4c", 0.0581, 0.9948, 0.7647], ["O", "4c", 0.0657, 0.1432, 0.1102], ["O", "4c", 0.069, 0.7995, 0.5742], ["O", "4c", 0.0836, 0.904, 0.2079], ["O", "4c", 0.147, 0.3157, 0.7014], ["O", "4c", 0.1581, 0.6198, 0.1669], ["O", "4c", 0.1591, 0.1036, 0.5724], ["O", "4c", 0.1768, 0.8169, 0.015], ["O", "4c", 0.2153, 0.4603, 0.8544], ["O", "4c", 0.2171, 0.4746, 0.3484], ["O", "4c", 0.2226, 0.1516, 0.0499], ["O", "4c", 0.2354, 0.7782, 0.4971]]}}, "values": {"formation_energy_eV_per_atom": -0.875, "energy_above_hull_meV_per_atom": 85, "band_gap_eV": 3.37, "gap_is_direct": false, "least_direct_gap_eV": 3.39, "density_g_per_cm3": 2.07, "volume_Å3_per_atom": 8.7, "magnetic_order": "ferromagnetic", "kind_of_order_is_decided_in_this_method": false, "net_moment_μB_per_formula_unit": 4.0, "covalent_groups_of_non_metals_per_formula_unit": {"C9H3O6": 2, "H2O": 12}, "dimensions_of_bonding": 1, "is_polar": true, "nearest_neighbours_Å": {"H–O": 0.97, "H–C": 1.08, "C–O": 1.26, "C–C": 1.39, "Zn–O": 2.0, "Ni–O": 2.02}, "neighbours": {"Zn": "6 O (2 at 2.00, 2 at 2.14 and 2 at 2.15 Å)", "Ni": "6 O at 2.02 to 2.08 Å [NiO₆ octahedron, angles 86 to 95°]", "H1, H2, H7 and H8": "1 C at 1.08 Å", "H3, H4, H5, H9, H10 and H11": "1 O at 0.97 to 0.98 Å, facing 1 O at 1.80 to 1.90 Å (O–H···O 160 to 174°)", "H6, H12, H13, H15 and H16": "1 O at 0.99 to 1.02 Å, facing 1 O at 1.53 to 1.74 Å (O–H···O 160 to 177°)", "H14": "1 O at 0.97 Å, facing 1 O at 2.07 Å (O–H···O 157°)", "C1, C6, C11 and C12": "2 O at 1.26 to 1.27 Å (119 to 125° apart) and 1 C at 1.47 to 1.50 Å", "C2, C5, C8 and C10": "3 C at 1.39 to 1.50 Å", "C3, C4, C7 and C9": "1 H at 1.08 Å and 2 C at 1.39 to 1.40 Å (C–C–C 120 to 121°)", "O1 and O4": "2 H at 0.97 to 0.99 Å (106 to 109° apart) and 1 Zn at 2.00 to 2.14 Å", "O2": "1 C at 1.27 Å and 1 Zn at 2.15 Å (C–O–Zn 90°)", "O3, O9 and O10": "1 C at 1.27 Å", "O5 and O6": "1 C at 1.26 Å and 1 Ni at 2.02 Å (C–O–Ni 128°)", "O7, O8, O11 and O12": "2 H at 0.97 to 1.02 Å (107 to 111° apart) and 1 Ni at 2.06 to 2.08 Å"}, "lowest_mixture_of_other_formulas": [{"formula": "H2O", "space_group": "R-3", "share_of_atoms": 0.6, "formation_energy_eV_per_atom": -1.085, "structure_is_from": "the Materials Project"}, {"formula": "C", "share_of_atoms": 0.2}, {"formula": "NiCO3", "space_group": "R-3c", "share_of_atoms": 0.133, "formation_energy_eV_per_atom": -1.495, "structure_is_from": "the Materials Project"}, {"formula": "ZnCO3", "space_group": "R-3c", "share_of_atoms": 0.067, "formation_energy_eV_per_atom": -1.655, "structure_is_from": "the Materials Project"}], "energy_above_that_mixture_meV_per_atom": 85}, "measured": ["Measured at 113 K: a = 17.354 Å, b = 12.918 Å, c = 6.476 Å and β = 111.69° (Liang et al., Acta Crystallographica E, 2006; COD 2211136). The relaxed volume is 3.3% smaller. In the measured cell, the relaxed fractional coordinates put every atom but H within 0.14 Å of its measured place, and every H within 0.58 Å. A measured place of H is often rough, above all where it was found with X-rays, which hardly see H and put it too near the atom that it is bonded to."], "notes_on_the_results": {"notes": ["The lowest orders that were compared lie within 1 meV per magnetic atom of each other, so in this method the crystal would order only below about 10 K, if at all, unless other pairs of spins couple more strongly.", "The strongest bonds, judged by their lengths, form chains, and the shortest contact between those is H–O at 1.61 Å. Between atoms other than H it is O–O at 2.59 Å.", "Started from a learned potential's guess instead, DFT ends with 10 of the 75 atoms over 0.15 Å from the places that are given, by up to 1.04 Å for H, in a cell that is strained by up to 3%. That is 53 meV lower for all 75 atoms together.", "The formation energy is relative to hcp Zn, Ni's fitted energy, H₂ molecules, graphite and O₂'s fitted energy.", "The magnetic order is undecided, since the lowest states are too close to rank with confidence.", "Occupations of the d shells' natural orbitals, out of 1 for each spin, with U = 2.4 eV on Ni: Ni, majority 1.00 × 4, 0.99 and minority 1.00 × 2, 0.99, 0.14, 0.11.", "The band gap runs from the top of the valence bands at a point near k = (0.23, 0, 0.27) in the majority spin to the bottom of the conduction bands at the zone-boundary point k = (0.5, 0.5, 0) in the other. The least direct gap within one spin lies at a point near k = (0.13, 0, 0.2). Here k is in the reciprocal axes of the conventional cell."]}, "run_times": {"relaxation_and_ground_state": ["The learned potential PET-OMat, first guess at the structure, which DFT may not use (75 atoms): 21 s on 4 vCPUs (AMD EPYC).", "r²SCAN+U+rVV10 single point, 34 runs: from 15 s (75 atoms, 12 k-points, spin-polarised, light settings) to 62 s (150 atoms, 9 k-points, spin-polarised, light settings) on 16 vCPUs (Intel Xeon), summing to 20 min.", "r²SCAN+U+rVV10 relaxation, 7 runs (75 atoms, spin-polarised): from 62 s (12 k-points, 7 steps) to 6.8 min (72 k-points, 2 steps) on 16 vCPUs (Intel Xeon), summing to 23 min.", "r²SCAN+U+rVV10 single point with band energies, 2 runs (75 atoms, 72 k-points, spin-polarised): 3.2 min (bands at 26 k-points) and 3.5 min (bands at 43 k-points) on 16 vCPUs (Intel Xeon).", "Together these used 13 vCPU-hours."]}}